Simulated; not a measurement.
{"formula": "CaAlH5", "space_group": "P2_1/c", "property": "lattice thermal conductivity", "of": {"temperature_K": 600}, "method": {"name": "the phonons' Boltzmann equation with three-phonon, four-phonon and isotope scattering, and wave-like tunnelling between branches, on forces from r²SCAN", "program": "The DFT code, phono3py 4.13 and FourPhonon 1.3, with our own scripts for the force constants", "known_error": "In our test of r²SCAN near 300 K on 7 crystals with such strongly damped phonons, it was typically a factor of 1.4 from the measured value, and mostly too low. None of those was a metal or a magnet, or held hydrogen."}, "notes": ["The conductivity is a mean over directions, for the perfect lattice as it is at 0 K, whether or not that survives to this temperature.", "The force constants were fitted to the forces in 70 randomly displaced supercells, with Born charges found by perturbation theory with r²SCAN.", "The strongest bonds set the cubic forces' share, which says little of a loosely held atom.", "The carriers' medians are weighted by the heat that each mode carries, and that of the free path needn't be the product of the other two. These medians follow whichever modes still carry the heat, so more scattering can raise them.", "Branches are counted from the lowest at each wavevector.", "The phonons' mesh has 75 wavevectors, and a listed mode's share of the heat is that of all its equivalent wavevectors together. The modes nearest Γ also stand for the longer waves that the mesh misses, so their shares, and those of the lowest frequencies, depend on the mesh.", "Tunnelling between branches is in the conductivity, and is left out of the shares of the heat and of the medians.", "Hydrogen's zero-point motion is large, and its effect on the force constants is left out. In our test, r²SCAN gave LiH 1.5 times its measured conductivity, and NaH 3 times a pressed pellet's.", "An element's sites are numbered in the order in which the structure lists them.", "Wavevectors q are in the reciprocal axes of the conventional cell.", "The remaining notes are on the crystal's structure and ground state.", "The gap in r²SCAN is typically 20 to 30% too narrow, by our tests."], "caution": "Some of these results are doubtful; see the notes after them.", "values": {"conductivity_W_per_m_K": 2.8, "conductivity_by_axis_W_per_m_K": {"a": 2.8, "b": 2.7, "c": 3.2}, "principal_conductivities_W_per_m_K": [2.4, 2.7, 3.2], "isotopically_pure_conductivity_W_per_m_K": 2.8, "conductivity_in_100_nm_grains_W_per_m_K": 2.5, "conductivity_by_axis_within_one_100_nm_grain_W_per_m_K": {"a": 2.5, "b": 2.4, "c": 2.8}, "frequency_below_which_heat_is_carried_in_100_nm_grains_cm-1": {"50%": 85, "90%": 172}, "percent_of_heat_by_the_lowest_three_branches_in_100_nm_grains": 61, "lattice_thermal_diffusivity_mm2_per_s": 0.94, "isochoric_heat_capacity_MJ_per_m3_K": 2.96, "heat_carriers": {"median_free_path_nm": 13, "median_speed_km_per_s": 3.6, "median_lifetime_ps": 2.6, "percent_of_heat_capacity_that_carries_half_the_heat": 0.72}, "frequency_below_which_heat_is_carried_cm-1": {"50%": 80, "90%": 159}, "percent_of_heat_by_frequency_cm-1": {"0 to 50": 20, "50 to 75": 25, "75 to 100": 28, "100 to 125": 10, "125 to 150": 5, "150 to 175": 5, "175 to 200": 2, "200 to 225": 1, "over 225": 5}, "percent_of_heat_by_branch": {"1": 26, "2": 23, "3": 17, "4": 9, "5": 2, "6": 3, "7 to 168": 20}, "modes_that_carry_the_most_heat": [{"branch": 2, "at": "q = (0, 1/5, 0)", "equivalent_wavevectors": 2, "frequency_cm-1": 35, "speed_km_per_s": 3.6, "lifetime_ps": 16, "percent_of_heat": 4.0}, {"branch": 2, "at": "q = (1/5, 0, −1/3)", "equivalent_wavevectors": 2, "frequency_cm-1": 45, "speed_km_per_s": 4.7, "lifetime_ps": 9.1, "percent_of_heat": 3.6}, {"branch": 1, "at": "q = (1/5, 1/5, −1/3)", "equivalent_wavevectors": 4, "frequency_cm-1": 52, "speed_km_per_s": 4.2, "lifetime_ps": 5.5, "percent_of_heat": 3.0}, {"branch": 1, "at": "q = (1/5, 0, −1/3)", "equivalent_wavevectors": 2, "frequency_cm-1": 34, "speed_km_per_s": 3.4, "lifetime_ps": 15, "percent_of_heat": 3.0}, {"branch": 2, "at": "q = (1/5, 0, 0)", "equivalent_wavevectors": 2, "frequency_cm-1": 43, "speed_km_per_s": 4.1, "lifetime_ps": 9.0, "percent_of_heat": 3.0}, {"branch": 1, "at": "q = (1/5, 1/5, 0)", "equivalent_wavevectors": 4, "frequency_cm-1": 55, "speed_km_per_s": 3.7, "lifetime_ps": 6.2, "percent_of_heat": 2.8}, {"branch": 3, "at": "q = (0, 1/5, 0)", "equivalent_wavevectors": 2, "frequency_cm-1": 66, "speed_km_per_s": 6.2, "lifetime_ps": 3.9, "percent_of_heat": 2.8}, {"branch": 4, "at": "q = (0, 1/5, 1/3)", "equivalent_wavevectors": 4, "frequency_cm-1": 98, "speed_km_per_s": 5.5, "lifetime_ps": 2.7, "percent_of_heat": 2.6}], "heat_capacity_weighted_anharmonic_linewidth_percent_of_frequency": 6.4, "cubic_forces_at_classical_thermal_displacements_percent_of_harmonic": 26, "four_phonon_percent_of_heat_carrying_phonons_scattering": 15, "tunnelling_percent_of_conductivity": 30}, "structure": {"cell": {"a": 8.309, "b": 6.901, "c": 12.346, "beta": 128.4}, "sites": [["Ca", "4e", 0.1595, 0.2296, 0.3497], ["Ca", "4e", 0.2815, 0.7693, 0.0433], ["Al", "4e", 0.2863, 0.2196, 0.6579], ["Al", "4e", 0.3059, 0.6921, 0.3106], ["H", "4e", 0.0612, 0.2137, 0.6308], ["H", "4e", 0.111, 0.7115, 0.1395], ["H", "4e", 0.1503, 0.5639, 0.3359], ["H", "4e", 0.1957, 0.6135, 0.8373], ["H", "4e", 0.2356, 0.057, 0.5381], ["H", "4e", 0.2281, 0.0979, 0.0461], ["H", "4e", 0.3842, 0.0296, 0.7875], ["H", "4e", 0.389, 0.1444, 0.3027], ["H", "4e", 0.4531, 0.6965, 0.7759], ["H", "4e", 0.4961, 0.6951, 0.4826]], "relaxed_in": "r²SCAN", "starting_structure": "a measured one from the Crystallography Open Database"}, "ground_state": {"method": "r²SCAN", "program": "dft", "energy_above_hull_meV_per_atom": 0, "magnetic_order": "none"}, "notes_on_the_results": {"notes": ["The direction of the lowest principal value lies 6° from the normal to b and c.", "The conductivity would be 13% higher without four-phonon scattering, and unchanged in the relaxation-time approximation.", "Our own correction for the longest sound waves, which phono3py's mesh samples poorly, gives 14% of the conductivity.", "The grains' walls are taken to scatter every phonon. The conductivity in grains includes 0.84 W/(m K) of tunnelling, which was calculated again with the walls' scattering added to the modes' widths. The values by axis within one grain include tunnelling.", "Tunnelling isn't calculated again for the mean values without four-phonon scattering and with one isotope of each element, but is held at 0.84 W/(m K).", "By the fitted force constants, the lowest optical mode at Γ is 90 cm⁻¹, with 83% of its kinetic energy on Ca (52% on Ca1 and 30% on Ca2) and 14% on Al; and the lowest mode of the waves that double the cell, at q = (0, 0, 1/2), is 56 cm⁻¹, moving the atoms mostly along b, with 62% of its kinetic energy on Ca (31% on Ca2 and 31% on Ca1) and 32% on Al (18% on Al2 and 15% on Al1). A mode can be low because its atoms are heavy, so these shares needn't show which atom is held most loosely.", "At 600 K its phonons are strongly damped. Heat then also shifts their frequencies, which is left out, and can change the value by a third or more.", "A separate calculation of its harmonic spectrum, by frozen waves, found no imaginary mode at its own wavevectors."]}, "run_times": {"this_property": ["Drawing of randomly displaced supercells: 9 s on 4 vCPUs (AMD EPYC).", "r²SCAN single point, 74 runs: from 11 s (168 atoms, 4 k-points) to 63 s (280 atoms, 9 k-points) on 16 vCPUs (AMD EPYC), summing to 29 min.", "r²SCAN DFPT permittivity and Born charges with their ground state (56 atoms, 24 k-points, further k-points of its own for the field's response): 24 s on 16 vCPUs (AMD EPYC).", "phono3py and FourPhonon, phonon Boltzmann transport with three-phonon scattering and randomly sampled four-phonon processes, after a fit of force constants to given forces (56 atoms, 75 three-phonon q-points): 30 min on 32 vCPUs (AMD EPYC).", "Together these used 24 vCPU-hours."]}}